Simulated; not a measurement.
{"formula": "CaAg(SeO3)2", "space_group": "C2/c", "property": "electric field gradients and quadrupole couplings", "method": {"name": "r²SCAN", "program": "dft", "known_error": "In our tests on 74 crystals, none a known magnet or with a U, 83 quadrupole couplings lay typically 10% from the measured ones, but small ones can be far off, and in four salts with nearly degenerate d orbitals Fe's Mössbauer splittings were mostly 1.6 to 3 times too large."}, "notes": ["The gradients are for atoms at rest. Vzz is the tensor's principal value of largest size. A coupling is the size of eQVzz/h, for the isotope's tabulated quadrupole moment Q (Stone, IAEA, INDC(NDS)-0833, 2021). A site's number counts its element's sites in the structure's order.", "The gradients are those of the magnetic state, whose order, uneven filling of the orbitals or slight distortion can give a site a gradient or an asymmetry that the structure's symmetry forbids. Where it makes a site's atoms differ, the largest is given. An NQR line leaves out the hyperfine field of that order, which would split it.", "The remaining notes are on the crystal's structure and ground state.", "r²SCAN can choose the wrong magnetic order, or give one to a crystal that really has none."], "caution": "The crystal's structure or ground state is in some doubt; see the notes after the results.", "values": {"sites": {"Ag": {"Vzz_1e21_V_per_m2": 4.55, "asymmetry": 0.65}, "Ca": {"Vzz_1e21_V_per_m2": -2.93, "asymmetry": 0.12, "isotope": "43Ca", "quadrupole_coupling_size_MHz": 2.89, "highest_NQR_line_MHz": 0.619}, "Se": {"Vzz_1e21_V_per_m2": -34.5, "asymmetry": 0.09}, "O1": {"Vzz_1e21_V_per_m2": 13.0, "asymmetry": 0.61, "Vzz_axis": "towards a neighbouring Se", "isotope": "17O", "quadrupole_coupling_size_MHz": 8.07, "highest_NQR_line_MHz": 2.28}, "O2": {"Vzz_1e21_V_per_m2": 13.7, "asymmetry": 0.09, "Vzz_axis": "towards a neighbouring Se", "isotope": "17O", "quadrupole_coupling_size_MHz": 8.49, "highest_NQR_line_MHz": 2.54}, "O3": {"Vzz_1e21_V_per_m2": 12.9, "asymmetry": 0.73, "Vzz_axis": "towards a neighbouring Se", "isotope": "17O", "quadrupole_coupling_size_MHz": 7.98, "highest_NQR_line_MHz": 2.21}}}, "structure": {"cell": {"a": 8.685, "b": 10.568, "c": 7.813, "beta": 123.03}, "sites": [["Ag", "4e", 0, 0.1061, 0.25], ["Ca", "4e", 0, 0.7414, 0.25], ["Se", "8f", 0.1954, 0.434, 0.2415], ["O", "8f", 0.0933, 0.121, 0.5649], ["O", "8f", 0.2036, 0.3611, 0.0553], ["O", "8f", 0.2282, 0.4115, 0.7028]], "relaxed_in": "r²SCAN", "starting_structure": "a calculated one from the Alexandria database"}, "ground_state": {"method": "r²SCAN", "program": "dft", "energy_above_hull_meV_per_atom": 66, "magnetic_order": "antiferromagnetic"}, "notes_on_the_results": {"notes": ["By Löwdin's projections, O1's p orbital along the axis of Vzz holds 1.41 electrons, and the two across it 1.77 each on average; O2's p orbital along the axis of Vzz holds 1.40 electrons, and the two across it 1.79 each on average; O3's p orbital along the axis of Vzz holds 1.41 electrons, and the two across it 1.77 each on average. These counts move charge from anions to cations, so they compare only between sites with like neighbours, and to about 0.03 electron. In our tests such counts followed large changes of a gradient, but not always those of about 10%.", "The remaining notes are on the crystal's structure and ground state.", "Without a U, the gap in r²SCAN of a compound with moments on an open d shell can be several times too narrow."]}, "run_times": {"this_property": ["r²SCAN single point with electric field gradients (40 atoms, 90 k-points, spin-polarised): 79 s on 16 vCPUs (AMD EPYC).", "r²SCAN single point (40 atoms, 90 k-points, spin-polarised): 1.8 min on 16 vCPUs (AMD EPYC).", "Together these used 50 vCPU-minutes."]}}